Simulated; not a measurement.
{"formula": "Pb3(SeO3)2I2", "space_group": "C2/c", "property": "large polarons", "method": {"name": "r²SCAN, by Fröhlich's model and Feynman's solution of it, from the band masses, the Born charges and the vibrations at Γ", "program": "dft", "known_error": "In our tests on six simple semiconductors and halides, the electrons' coupling lay within 20% of the value that follows from measurements in five (listed by Devreese, arXiv:cond-mat/0004497) and was half of it in CuCl (whose measured phonon we took from memory), and holes, edges of d or f bands and compounds of Pb, Bi or Po weren't tested."}, "notes": ["Spin–orbit coupling is left out. Where an edge is made of the levels of Pb or Se or I, other than s levels, it can change that carrier's mass severalfold, and the other values change with the mass.", "Masses are in electron masses, at the polar phonons' energy from each band edge, and α is the Fröhlich coupling. The model leaves out short-range forces, which can trap a carrier whatever its α.", "Here k is in the reciprocal vectors of the cell that is given.", "The remaining notes are on the crystal's structure and ground state.", "The gap in r²SCAN is typically 20 to 30% too narrow, by our tests.", "With spin–orbit coupling a gap in r²SCAN is usually too narrow, so it needn't be nearer the real one than the gap without."], "caution": "Some of these results are doubtful; see the notes after them.", "structure": {"cell": {"a": 13.522, "b": 5.794, "c": 14.618, "beta": 93.76}, "sites": [["Pb", "4e", 0, 0.0772, 0.25], ["Pb", "8f", 0.2056, 0.4758, 0.8455], ["Se", "8f", 0.1018, 0.491, 0.6313], ["I", "8f", 0.1403, 0.0109, 0.946], ["O", "8f", 0.0171, 0.4515, 0.3501], ["O", "8f", 0.1368, 0.2683, 0.7043], ["O", "8f", 0.1555, 0.2853, 0.1978]], "relaxed_in": "r²SCAN", "starting_structure": "a calculated one from the Materials Project"}, "values": {"electron_frohlich_coupling": 2.56, "electron_polaron_binding_meV": 65, "electron_polaron_mass_m_e": 0.66, "hole_frohlich_coupling": null, "hole_polaron_binding_meV": null, "hole_polaron_mass_m_e": null, "mean_longitudinal_polar_phonon_meV": 25}, "ground_state": {"method": "r²SCAN", "program": "dft", "energy_above_hull_meV_per_atom": 0, "magnetic_order": "none"}, "notes_on_the_results": {"notes": ["ε∞ is 4.87 and ε₀ is 24.1, and 1/ε∞ − 1/ε₀, as a mean over directions, is 0.162. The longitudinal polar modes that screen most lie between 12 and 85 meV. One mean stands for them only roughly.", "Electrons, at the zone-boundary point k = (1, 0, 0): the conductivity mass is 0.39, and α uses ⟨√m⟩² = 0.40. Summed over the polar modes, α is 2.56, and with a mean phonon of 24 meV the length √(ħ/2mω) is 19.8 Å. The polaron is bound by 64.8 meV, and its mass is 0.66. Another valley at a point near k = (0, 0.04, 0), 0.07 eV further from the gap, is left out.", "Holes, at a point near k = (0.25, 0, −0.25): the conductivity mass is 1.2, and α uses ⟨√m⟩² = 1.6. Summed over the polar modes, α is 5.19, and with a mean phonon of 25 meV the length √(ħ/2mω) is 9.8 Å. The polaron is bound by 139 meV, and its mass is 16. With the band's anisotropy, the coupling is taken to add to the polaron's mass as α = 6.88 would in a round band. By direction and band, the masses run from about 0.50 to 4.7 or more, so one mass stands for them only roughly. The polaron's mass is unsure, since at so strong a coupling it rises steeply with any error in α, and the carrier may trap itself. None of these numbers for the holes counts as a value, since in r²SCAN another valley at the zone-boundary point k = (1, 0, 0), or a flat stretch of the band, lies within 0.05 eV of their edge, and the model leaves that out.", "The lowest vibration at Γ, at 18 cm⁻¹, is too near zero to tell whether the crystal would distort.", "The remaining notes are on the crystal's structure and ground state.", "The ground state's band edges weren't searched for again with spin–orbit coupling, so its gap with that may be too wide."]}, "run_times": {"this_property": ["r²SCAN DFPT Γ-point phonons, permittivity and Born charges with their ground state (26 atoms, 16 k-points, further k-points of its own for the field's response): 1.7 min on 16 vCPUs (AMD EPYC).", "r²SCAN single point with band energies, 7 runs (26 atoms, 16 k-points): from 7 s (bands at 9 k-points) to 42 s (bands at 196 k-points) on 16 vCPUs (AMD EPYC), summing to 2.3 min.", "Together these used 64 vCPU-minutes."]}}